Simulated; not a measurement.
{"formula": "BiCdNpO6", "space_group": "P-31c", "property": "relaxed structure and formation energy", "method": {"name": "r²SCAN", "program": "dft", "known_error": "On compounds of Pa to Cm in our tests, with or without rVV10, it missed over 50 measured formation enthalpies by 0.07 to 0.08 eV per atom and 147 volumes by 2.2% on average."}, "notes": ["A learned potential took the relaxation's first steps, and DFT finished it. No distortion of lower symmetry was looked for, except any that an order of spins or orbitals brings, so the crystal may be unstable against one.", "The values with spin–orbit coupling rest on a further run, with no atom moved. All the others leave it out. With Pa to Cm we haven't tested the coupling's effect on the formation energy against measurement, and it can differ much between functionals and between programs.", "The hull is built from a list of measured and predicted phases of these elements, in the same method. Most of those were relaxed by a learned potential and then loosely by DFT, which in a few left the potential's cell as it was.", "In our tests the cohesive energies of Th to Cm missed by up to 1 eV per atom.", "Without spin–orbit coupling, which lowers free atoms of Tl, Pb, Bi and Po, the cohesive energy is too high.", "Our list of phases has no other structure of this formula, so none was compared.", "Neptunium has no stable isotope, so this crystal is radioactive.", "Where empty 5f levels set the gap, that in r²SCAN can be far narrower than a hybrid functional's, and we haven't tested it against measurement.", "With spin–orbit coupling a gap in r²SCAN is usually too narrow, so it needn't be nearer the real one than the gap without."], "caution": "Some of these results are doubtful; see the notes after them.", "structure": {"cell": {"a": 5.622, "c": 9.783}, "sites": [["Bi", "2b", 0, 0, 0], ["Cd", "2c", "1/3", "2/3", 0.25], ["Np", "2d", "2/3", "1/3", 0.25], ["O", "12i", 0.038, 0.3659, 0.6341]], "relaxed_in": "r²SCAN", "before_relaxation": {"source": "a calculated one from the Alexandria database", "space_group": "P-31c", "cell": {"a": 5.673, "c": 9.924}, "sites": [["Bi", "2b", 0, 0, 0], ["Cd", "2c", "1/3", "2/3", 0.25], ["Np", "2d", "2/3", "1/3", 0.25], ["O", "12i", 0.0403, 0.366, 0.6342]]}}, "values": {"formation_energy_eV_per_atom": -1.926, "energy_above_hull_meV_per_atom": 103, "cohesive_energy_eV_per_atom": 4.68, "band_gap_eV": 0.54, "gap_is_direct": false, "least_direct_gap_eV": 0.56, "density_g_per_cm3": 8.12, "volume_Å3_per_atom": 14.87, "magnetic_order": "none", "formation_energy_with_spin_orbit_eV_per_atom": -1.909, "band_gap_with_spin_orbit_eV": 0.37, "least_direct_gap_with_spin_orbit_eV": 0.37, "dimensions_of_bonding": 3, "is_polar": false, "nearest_neighbours_Å": {"Np–O": 2.02, "Cd–O": 2.3, "Bi–O": 2.36}, "neighbours": {"Bi": "6 O at 2.36 Å [BiO₆ octahedron]", "Cd": "6 O at 2.30 Å [CdO₆ octahedron, angles 76 to 98°]", "Np": "6 O at 2.02 Å [NpO₆ octahedron]", "O": "1 Np at 2.02 Å, 1 Cd at 2.30 Å and 1 Bi at 2.36 Å"}, "shortest_distances_of_other_pairs_Å": {"Cd–Np": 3.25}, "lowest_mixture_of_other_formulas": [{"formula": "Bi2NpO6", "space_group": "Pca2_1", "share_of_atoms": 0.4, "formation_energy_eV_per_atom": -2.12, "structure_is_by_analogy": true}, {"formula": "CdNpO4", "space_group": "Cmmm", "share_of_atoms": 0.4, "formation_energy_eV_per_atom": -2.478, "structure_is_by_analogy": true}, {"formula": "Bi2Cd4O9", "space_group": "P-3c1", "share_of_atoms": 0.167, "formation_energy_eV_per_atom": -1.134, "structure_is_from": "Alexandria"}, {"formula": "O2", "space_group": "C2/m", "share_of_atoms": 0.033, "formation_energy_eV_per_atom": -0.028, "structure_is_from": "the Materials Project"}], "energy_above_that_mixture_meV_per_atom": 103}, "notes_on_the_results": {"notes": ["With a gap as narrow as this crystal's, r²SCAN can put the wrong valley lowest, as it does in Ge.", "Through its 6 O, Bi shares corners with 6 Cd and 6 Np. Through its 6 O, Cd shares edges with 3 Np, and corners with 6 Bi. Through its 6 O, Np shares edges with 3 Cd, and corners with 6 Bi.", "The formation energy is relative to rhombohedral Bi, hcp Cd, α-Np and O₂ molecules.", "No moments survive from a start with parallel spins.", "The band gap is indirect, from a point near k = (0.33, 0.33, 0.02) to Γ. The least direct gap lies at M. Here k is in the reciprocal axes of the conventional cell.", "Spin–orbit coupling changes the gap by at most a third, and on average narrows the direct gaps by under a third of the least one, so the bands are taken not to be inverted by it."]}, "run_times": {"relaxation_and_ground_state": ["The learned potential PET-OMat, first guess at the structure, which DFT may not use (18 atoms): 9 s on 4 vCPUs (Intel Xeon).", "r²SCAN single point, 4 runs (18 atoms): from 15 s (48 k-points) to 44 s (192 k-points) on 4 vCPUs (Intel Xeon), summing to 2.1 min.", "r²SCAN single point (18 atoms, 48 k-points, spin-polarised): 24 s on 16 vCPUs (AMD EPYC).", "r²SCAN relaxation (18 atoms, 75 k-points, 4 steps): 9 s on 16 vCPUs (AMD EPYC).", "r²SCAN single point with band energies, 2 runs (18 atoms, 144 k-points): 7 s (bands at 34 k-points) and 16 s (bands at 73 k-points) on 16 vCPUs.", "r²SCAN single point with band energies (18 atoms, 144 k-points, bands at 12 k-points): 26 s on 4 vCPUs (Intel Xeon).", "r²SCAN+SOC single point with band energies, 2 runs (18 atoms, 48 k-points): 35 s (bands at 10 k-points) and 2.0 min (with a search for the band edges over many further k-points) on 16 vCPUs.", "Together these used 68 vCPU-minutes."]}}